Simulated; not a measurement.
{"formula": "K7O2IBr2", "space_group": "I4/mmm", "property": "orbital make-up of the electronic states", "method": {"name": "r²SCAN+rVV10, with Löwdin's projections of the states", "program": "our DFT code", "known_error": "In our tests on 61 crystals, our DFT code and VASP agreed within 0.05 eV on a centre and 1 point on a share nine times in ten, but another choice of orbitals often changes a share by 10 to 60% of itself, and typically moves a centre by 0.1 eV, or by 0.3 for an early metal's d and 0.7 for a metal's p."}, "notes": ["Our DFT code projects the states on free atoms' orbitals, made orthogonal by Löwdin's method, and our own script averages over energy, so counts and shares are approximate.", "A shell's centre is the mean energy of the middle 80% of its filled states, over all its element's atoms, and its marks are the means around their 10% and 90% points. Its count includes its share of the bonds, so a formally empty shell has one too.", "What a shell has below the lowest energy that is counted, as in the 2s bands of N, O and F, is left out, so its count can be short.", "Energies are from the valence-band top, and states are counted down to −12 eV, or −17 for K 3p. A shell may have gaps between its marks, so its centre is a mean and needn't be a level. Weight in a distant band can pull a mark far out, and the centre too.", "The shares of the highest filled and the lowest empty state are means over any states that are degenerate with them. Those within 0.3 eV can differ, since a flatter band nearby can outweigh that state.", "These states are calculated without spin–orbit coupling, which would split Br 4p and I 5p.", "The remaining notes are on the crystal's structure and ground state.", "The gap in r²SCAN+rVV10 is typically 20 to 30% too narrow, by our tests."], "caution": "Some of these results are doubtful; see the notes after them.", "structure": {"cell": {"a": 5.172, "c": 26.812}, "sites": [["K", "2a", 0, 0, 0], ["K", "4e", 0, 0, 0.1928], ["K", "8g", 0, 0.5, 0.0986], ["O", "4e", 0, 0, 0.0989], ["I", "2b", 0, 0, 0.5], ["Br", "4e", 0, 0, 0.3156]], "relaxed_in": "r²SCAN+rVV10", "starting_structure": "a calculated one from the Alexandria database"}, "values": {"filled_shells": {"K 3p": {"electrons_per_atom": 6.0, "centre_eV": -14.13, "lower_mark_eV": -14.8, "upper_mark_eV": -13.4}, "O 2p": {"electrons_per_atom": 5.4, "centre_eV": -0.5, "lower_mark_eV": -0.8, "upper_mark_eV": -0.1}, "I 5p": {"electrons_per_atom": 5.6, "centre_eV": -3.83, "lower_mark_eV": -4.1, "upper_mark_eV": -3.7}, "Br 4p": {"electrons_per_atom": 5.7, "centre_eV": -4.04, "lower_mark_eV": -4.3, "upper_mark_eV": -3.9}}, "shares_within_0.3_eV_of_the_valence_band_top_percent": {"O 2p": 92, "the rest": 7}, "shares_within_0.3_eV_of_the_conduction_band_bottom_percent": {"O 2p": 2, "Br 4p": 2, "I 5p": 1, "the rest": 95}, "shares_of_the_highest_filled_state_percent": {"O 2p": 95, "the rest": 5}, "shares_of_the_lowest_empty_state_percent": {"O 2p": 1, "Br 4p": 1, "the rest": 99}}, "ground_state": {"method": "r²SCAN+rVV10", "program": "our DFT code", "energy_above_hull_meV_per_atom": 2, "magnetic_order": "none"}, "notes_on_the_results": {"notes": ["The highest energy at which K 3p holds most of the states is −12.92 eV, and the next band begins 8.55 eV above that.", "The rest of the states lies in shells that aren't named, such as most elements' outer s, or in no orbital, as between the atoms. At the conduction-band bottom it is so large that the named shells are a poor description. Most metals' empty p shells aren't projected on, so their neighbours' counts and shares take in part of that weight."]}, "run_times": {"this_property": ["Our DFT code, r²SCAN+rVV10 single point with density of states (12 atoms, 5×5×5 k-mesh, 11×11×11 k-mesh for the density of states): 43 s on 16 vCPUs (Intel Xeon)."]}}